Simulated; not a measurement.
{"formula": "Rb2Zn2O3", "space_group": "C2/m", "property": "orbital make-up of the electronic states", "method": {"name": "r²SCAN, with Löwdin's projections of the states", "program": "our DFT code", "known_error": "In our tests on 61 crystals, our DFT code and VASP agreed within 0.05 eV on a centre and 1 point on a share nine times in ten, but another choice of orbitals often changes a share by 10 to 60% of itself, and typically moves a centre by 0.1 eV, or by 0.3 for an early metal's d and 0.7 for a metal's p."}, "notes": ["Our DFT code projects the states on free atoms' orbitals, made orthogonal by Löwdin's method, and our own script averages over energy, so counts and shares are approximate.", "A shell's centre is the mean energy of the middle 80% of its filled states, over all its element's atoms, and its marks are the means around their 10% and 90% points. Its count includes its share of the bonds, so a formally empty shell has one too.", "What a shell has below the lowest energy that is counted, as in the 2s bands of N, O and F, is left out, so its count can be short.", "In our tests against measurement (in arXiv:1505.05245 and arXiv:2007.11150), r²SCAN put the d states of Zn and Cd 1.6 to 3.2 eV too high.", "Energies are from the valence-band top, and states are counted down to −12 eV, or −17 for Rb 4p and Zn 3d. A shell may have gaps between its marks, so its centre is a mean and needn't be a level. Weight in a distant band can pull a mark far out, and the centre too.", "The shares of the highest filled and the lowest empty state are means over any states that are degenerate with them. Those within 0.3 eV can differ, since a flatter band nearby can outweigh that state.", "These states are calculated without spin–orbit coupling, which would split Rb 4p.", "The remaining notes are on the crystal's structure and ground state.", "The gap of an oxide of Zn, Cd, In or tetravalent Sn in r²SCAN is often half the real one."], "caution": "Some of these results are doubtful; see the notes after them.", "values": {"filled_shells": {"Rb 4p": {"electrons_per_atom": 5.9, "centre_eV": -10.59, "lower_mark_eV": -11.1, "upper_mark_eV": -10.1}, "Zn 3d": {"electrons_per_atom": 9.9, "centre_eV": -5.03, "lower_mark_eV": -5.7, "upper_mark_eV": -3.0}, "O 2p": {"electrons_per_atom": 5.4, "centre_eV": -2.01, "lower_mark_eV": -5.3, "upper_mark_eV": -0.5}}, "shares_within_0.3_eV_of_the_valence_band_top_percent": {"O 2p": 85, "Zn 3d": 12, "the rest": 3}, "shares_within_0.3_eV_of_the_conduction_band_bottom_percent": {"O 2p": 10, "Zn 3d": 1, "the rest": 90}, "shares_of_the_highest_filled_state_percent": {"O 2p": 86, "Zn 3d": 12, "the rest": 2}, "shares_of_the_lowest_empty_state_percent": {"O 2p": 6, "Zn 3d": 1, "the rest": 94}}, "structure": {"cell": {"a": 11.262, "b": 3.441, "c": 7.134, "beta": 123.92}, "sites": [["Rb", "4i", 0.4325, 0, 0.6532], ["Zn", "4i", 0.1907, 0, 0.0758], ["O", "2a", 0, 0, 0], ["O", "4i", 0.2009, 0, 0.7911]], "relaxed_in": "r²SCAN", "starting_structure": "a calculated one from the Alexandria database"}, "ground_state": {"method": "r²SCAN", "program": "our DFT code", "energy_above_hull_meV_per_atom": 12, "magnetic_order": "none"}, "notes_on_the_results": {"notes": ["The highest energy at which Rb 4p holds most of the states is −9.92 eV, and the next band begins 3.85 eV above that.", "The rest of the states lies in shells that aren't named, such as most elements' outer s, or in no orbital, as between the atoms. At the conduction-band bottom it is so large that the named shells are a poor description. Most metals' empty p shells aren't projected on, so their neighbours' counts and shares take in part of that weight.", "The remaining notes are on the crystal's structure and ground state.", "Learned potentials relaxed some other structures of this formula and put them higher, and DFT didn't calculate them, so one may still be lower."]}, "run_times": {"this_property": ["Our DFT code, r²SCAN single point with density of states (7 atoms, 8×8×8 k-mesh, 18×18×18 k-mesh for the density of states): 40 s on 16 vCPUs (Intel Xeon)."]}}